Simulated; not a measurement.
{"formula": "CrSeS", "space_group": "P2_1/m", "property": "Bader charges", "method": {"name": "r²SCAN+rVV10, with Bader's analysis of the density", "program": "our DFT code", "known_error": "In our tests on over 100 crystals, our DFT code's and VASP's mean charges of an element differed by 0.01 e in the median, and by about 0.3 e at most, in perchlorates, where our DFT code's match a calculation with all the electrons."}, "notes": ["A Bader charge is not an oxidation state: in a salt it's usually smaller, and in an alloy it also counts how the atoms share the space.", "Our own script averages the atoms' charges, and gives any maximum of the density on a bond between two like atoms of a non-metal or metalloid to those atoms.", "Electrons between the atoms, as in an electride, count as an atom's unless the density has a maximum there.", "The remaining notes are on the crystal's structure and ground state.", "Without a U, r²SCAN+rVV10 can turn an insulating sulfide or selenide with moments into a metal, as r²SCAN did GaV₄S₈ in our tests, though most such metals had no gap in HSE06 either.", "r²SCAN+rVV10 can give a metal moments that are too large, or that the real one lacks, and can choose the wrong order."], "caution": "The crystal's structure or ground state is in some doubt; see the notes after the results.", "structure": {"cell": {"a": 5.99, "b": 3.424, "c": 5.499, "beta": 89.48}, "sites": [["Cr", "2e", 0.2242, 0.25, 0.0042], ["Se", "2e", 0.5751, 0.25, 0.2488], ["S", "2e", 0.9173, 0.25, 0.7495]], "relaxed_in": "r²SCAN+rVV10", "starting_structure": "a calculated one from the Alexandria database"}, "values": {"mean_charges_e": {"Cr": 1.29, "Se": -0.54, "S": -0.75}, "mean_basin_volumes_Å3": {"Cr": 9.5, "Se": 24.5, "S": 22.4}}, "ground_state": {"method": "r²SCAN+rVV10", "program": "our DFT code", "energy_above_hull_meV_per_atom": 103, "magnetic_order": "ferromagnetic"}, "notes_on_the_results": {"notes": ["The remaining notes are on the crystal's structure and ground state.", "The crystal's relaxation moved far from the starting structure."]}, "run_times": {"this_property": ["Our DFT code, r²SCAN+rVV10 single point with Bader charges (6 atoms, 770 k-points, spin-polarised): 32 s on 16 vCPUs (AMD EPYC)."]}}